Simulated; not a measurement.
{"formula": "LiP4N7", "space_group": "Pmn2_1", "property": "refractive index and optical absorption", "method": {"name": "r²SCAN by independent particles, moved to HSE06's gap, without excitons, local fields, phonons or spin–orbit coupling", "program": "dft", "known_error": "In our tests on 54 crystals with direct gaps over 1.2 eV, it missed the refractive index measured below the gap by 3% on average, while Abbe numbers were about a quarter too high, and absorption near the edge was often only half the measured."}, "notes": ["Coordinates of k are in the reciprocal axes of the conventional cell.", "The remaining notes are on the crystal's structure and ground state.", "The gap in r²SCAN is typically 20 to 30% too narrow, by our tests."], "caution": "The crystal's structure or ground state is in some doubt; see the notes after the results.", "values": {"refractive_index_at_long_wavelengths": 1.92, "electronic_permittivity": 3.69, "refractive_index_at_589_nm": 1.95, "refractive_index_at_589_nm_by_polarisation": {"along a": 1.97, "along b": 1.93, "along c": 1.95}, "birefringence_at_long_wavelengths": 0.034, "birefringence_at_589_nm": 0.036, "abbe_number": 46, "onset_of_direct_absorption_at_1_per_μm_eV": 5.84, "onset_above_band_gap_eV": 0.11, "onset_of_direct_absorption_at_10_per_μm_eV": 6.29, "direct_absorption_at_589_nm_per_μm": 0, "efficiency_of_an_ideal_solar_cell_0.5_μm_thick_by_direct_absorption_percent": 0.0}, "structure": {"cell": {"a": 12.015, "b": 4.908, "c": 4.646}, "sites": [["Li", "2a", 0, 0.1631, 0], ["P", "4b", 0.1185, 0.6672, 0.2453], ["P", "4b", 0.2497, 0.8228, 0.7168], ["N", "2a", 0, 0.7664, 0.1336], ["N", "4b", 0.1371, 0.7338, 0.5767], ["N", "4b", 0.1401, 0.3528, 0.1636], ["N", "4b", 0.2175, 0.8682, 0.0733]], "relaxed_in": "r²SCAN", "starting_structure": "a calculated one from the Alexandria database"}, "ground_state": {"method": "r²SCAN", "program": "dft", "energy_above_hull_meV_per_atom": 17, "magnetic_order": "none"}, "notes_on_the_results": {"notes": ["Every transition is moved up by 0.91 eV, which makes the least direct gap 5.84 eV, as in HSE06. The band gap in HSE06 is 5.73 eV, and without phonons nothing is absorbed between the two.", "The transition across r²SCAN's least direct gap, at a point near k = (0.5, 0.15, 0.4), is weak: its Kane energy 2|p|²/m is 0.62 eV, as a mean over polarisations (1.6 along a, 0.24 along b and 0.07 along c). That is summed over the 2 transitions within about 0.03 eV of the lowest. The first transition at that point whose mean Kane energy is 1 eV or more lies 1.34 eV higher.", "The polarisations' onsets lie close together: their spread, from where one reaches 1 per μm to where all do, is 0.05 eV.", "Up to 13 eV, the mean ε₂, smoothed by 0.1 eV, has peaks of 5.1 at 10.0 eV and 4.6 at 12.1 eV.", "The onsets share the error of HSE06's gap. In our tests on crystals other than halides to which it gave 4 to 6 eV, HSE06 missed 14 measured band gaps by 0.4 eV on average, nearly always too narrow, and 28 edges of absorption by as much, either way.", "The remaining notes are on the crystal's structure and ground state.", "The crystal lies 17 meV per atom above another structure of this formula, one built by analogy with a form of NaP₄N₇, in space group C2/c."]}, "run_times": {"this_property": ["HSE06 single point with band energies (24 atoms, 18 k-points, bands at 9 k-points): 12 s on 16 vCPUs (AMD EPYC).", "r²SCAN single point with independent-particle optics (24 atoms, 60 k-points, 30-point k-mesh for the optics, 122 bands, k·p interpolation between the k-points): 68 s on 4 vCPUs (Intel Xeon).", "r²SCAN single point with independent-particle optics (24 atoms, 60 k-points, 1 k-point for the optics, 42 empty bands): 38 s on 4 vCPUs (Intel Xeon).", "Together these used 10 vCPU-minutes."]}}